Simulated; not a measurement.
{"formula": "AgMgF3", "space_group": "R-3c", "property": "spin–orbit splittings at the band edges", "method": {"name": "r²SCAN with spin–orbit coupling", "program": "dft", "known_error": "In our tests on 11 semiconductors with no atom heavier than tellurium, r²SCAN's split-off energies were typically 5% under the measured ones (in Carrier and Wei, arXiv:cond-mat/0403409), while its gaps are usually too narrow, and its spin splittings have had only one test against measurement (Sakano et al., arXiv:1205.3005)."}, "notes": ["The bands, and so the gap, were made self-consistent with spin–orbit coupling, with no atom moved.", "The crystal has an inversion, which with time reversal keeps every level twofold, so no band's spins are split.", "Coordinates of k are in the reciprocal axes of the conventional cell.", "The remaining notes are on the crystal's structure and ground state.", "r²SCAN puts Cu's and Ag's filled d levels too high, so such a compound's gap is typically 1 to 2 eV too narrow, and can close."], "caution": "The crystal's structure or ground state is in some doubt; see the notes after the results.", "structure": {"cell": {"a": 5.527, "c": 13.507}, "sites": [["Ag", "6a", 0, 0, 0.25], ["Mg", "6b", 0, 0, 0], ["F", "18e", 0.4398, 0, 0.25]], "relaxed_in": "r²SCAN", "starting_structure": "a calculated one from the Materials Project"}, "values": {"r²SCAN_gap_without_the_coupling_eV": 2.76, "r²SCAN_gap_with_the_coupling_eV": 2.63, "valence_top_at": "near k = (0.06, 0.46, 0.98)", "conduction_bottom_at": "Γ", "valence_spin_splitting_meV": 0, "valence_spin_splitting_coefficient_α_eV_Å": 0, "conduction_spin_splitting_meV": 0, "conduction_spin_splitting_coefficient_α_eV_Å": 0}, "ground_state": {"method": "r²SCAN", "program": "dft", "energy_above_hull_meV_per_atom": 0, "magnetic_order": "none"}, "notes_on_the_results": {"notes": ["Without the coupling, neither edge is a threefold level that lies clear of the other bands, so no split-off energy is given.", "The remaining notes are on the crystal's structure and ground state.", "Learned potentials relaxed some other structures of this formula and put them higher, and DFT didn't calculate them, so one may still be lower."]}, "run_times": {"this_property": ["r²SCAN+SOC single point with band energies (10 atoms, 4×4×4 k-mesh, with a search for the band edges over many further k-points): 5 s on 16 vCPUs (AMD EPYC)."]}}